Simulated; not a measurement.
{"property": "migration barrier of a dopant or an impurity", "host": "Y2O3", "host_structure": "bixbyite", "guest": "Ta", "defect": "interstitial Ta", "charge": 2, "unpaired_electrons": 3, "choice_of_charge": "A rough first look in r²SCAN tried the charges +5, +4, +3 and +2. This one was taken as the lowest of those over part of the gap. It needn't be the stable one at a given Fermi level.", "definition": "The highest point of the lowest path that was found on which the guest can travel without end in at least one direction, counted from the defect's lowest form (a form is a relaxed local minimum), at a fixed charge and spin. As for diffusion in equilibrium, the path needn't pass through that form, though a guest that starts there has to get out of it first. The guest may take a host atom's site while that atom stays beside it (within 3.3 Å for the lowest form, unless the path has a lower one, and about 4.7 Å on the way, or 0.3 Å more in the larger cell). It leaves out the energy to form the defect, and any trapping at others.", "method": "Plane-wave PAW DFT in our DFT code, on the host's r²SCAN lattice, with the supercell fixed and all atoms free. Forms were relaxed from many starts and joined by climbing-image elastic bands, in r²SCAN at 420 eV, in 80 sites with one mean-value k-point. The search then went on from its low forms and hops in 320 sites with the Γ point. In all it took 282 relaxations and 190 bands in r²SCAN. r²SCAN's barrier is from single points on the deciding structures, at 520 eV with one mean-value k-point. HSE06's adds to each of those the change from r²SCAN to HSE06 in the 80-site cell, where both relaxed the forms and the bands. HSE06 had no search of its own. The number of unpaired electrons was held, and a path on which it changes could be lower. A charged cell has a uniform background, and no correction, which would nearly cancel in a barrier. There is no zero-point, thermal, spin–orbit or added dispersion term.", "known_errors": "Against measured barriers of interstitials, r²SCAN missed 13 in covalent semiconductors, mostly silicon, by 0.11 eV on average (at worst 0.75 too low); 5 of H, Li and He in TiO₂, SnO₂ and In₂O₃ by 0.42 eV on average (at worst 1.15 too low); and 10 loosely measured ones, most in nitrides, by 0.43 eV on average (at worst 1.15 too low). HSE06 did about as well. None was of a halogen or in HfO₂, ZrO₂ or Al₂O₃, and a measured barrier can include trapping or be along a harder direction. The search can miss a lower form or path. A second one, with other random starts and twice the effort, moved 3 of 97 barriers by over 0.1 eV. VASP, on the same structures, came within 0.02 eV of 18 r²SCAN barriers of closed-shell defects in hosts with a gap, on average, and 0.11 at worst.", "doubts": ["Some of these results are doubtful; see the notes after them."], "migration_barrier_eV": {"r2SCAN": 2.33, "HSE06": 2.46}, "r2SCAN_barrier_is_for_travel": "in all three dimensions", "directions": {"about": "These are r²SCAN's as relaxed, and those by extent count from form A. Directions and planes are in the conventional cell, and stand for their equivalents, which together may span more dimensions than one path does. All but the lowest had a lighter search, and so are upper bounds.", "r2SCAN_barriers_by_extent_of_travel_eV": {"in all three dimensions": 2.32}}, "path": {"about": "Structures and energies here are r²SCAN's as relaxed, before the final single points, and energies count from form A. A letter stands for all of a form's copies by symmetry, and a hop may be taken either way. Up to five of the lowest forms are listed, with those on the path. Other atoms than those named may lie well off their sites.", "forms": {"A": {"r2SCAN_energy_eV": 0.0, "is": "Ta between the sites. Nearest to the guest are 6 O at 2.21 Å."}, "B": {"r2SCAN_energy_eV": 0.6, "is": "Ta between the sites. Nearest to the guest are 6 O at 2.19 to 2.28 Å."}, "C": {"r2SCAN_energy_eV": 0.99, "is": "Ta between the sites. Nearest to the guest are 6 O at 2.05 to 2.38 Å."}, "D": {"r2SCAN_energy_eV": 1.19, "is": "Ta between the sites, with a displaced Y atom 2.9 Å from it. Nearest to the guest are 3 O at 2.01 Å."}, "E": {"r2SCAN_energy_eV": 1.39, "is": "Ta between the sites. Nearest to the guest are 4 O at 2.04 to 2.06 Å and 2 O at 2.27 to 2.29 Å."}}, "hops": [{"hop": 1, "between": ["B", "C"], "largest_moves": "Ta by 2.1 Å", "r2SCAN_energies_along_it_eV": [0.6, 1.13, 1.31, 2.32, 1.83, 1.27, 0.99], "is_the_highest": true, "its_moments_or_occupations_change_on_the_way": true}], "a_sequence_of_hops_that_repeats": [1, 1], "at_the_highest_saddle": "Nearest to the guest are 4 O at 2.02 to 2.28 Å.", "r2SCAN_top_of_the_lowest_path_found_that_passes_through_A_as_relaxed_eV": 3.21}, "other_spins_with_energies_over_this_lowest_form": [{"unpaired_electrons": 1, "lowest_form_eV": {"r2SCAN": 0.27, "HSE06": 0.32}, "top_of_its_path_eV": {"r2SCAN": 2.12, "HSE06": 2.26}}], "r2SCAN_as_relaxed_by_sites_in_the_supercell_eV": {"80": 2.49, "320": 2.33, "80, for the larger cell's form and saddle": 2.48}, "structures": {"about": "The cells are the host's r²SCAN ones. The atoms are those within 4.5 Å of the guest, in Å from it, as r²SCAN relaxed them. The saddle needn't lie beside the lowest form.", "space_group": "Ia-3 (206)", "conventional_cell_ang": [[10.609, 0.0, 0.0], [0.0, 10.609, 0.0], [0.0, 0.0, 10.609]], "supercell_ang": [[-10.609, 10.609, 10.609], [10.609, -10.609, 10.609], [10.609, 10.609, -10.609]], "lowest_form": ["Ta 0.00 0.00 0.00", "O -1.10 1.46 -1.23", "O 1.46 1.23 1.10", "O 1.23 -1.10 -1.46", "O -1.47 -1.23 -1.10", "O 1.10 -1.47 1.23", "O -1.24 1.10 1.47", "Y 2.87 -0.33 0.01", "Y -0.01 2.87 0.33", "Y -0.33 -0.01 -2.87", "Y 0.33 0.01 2.87", "Y 0.01 -2.87 -0.33", "Y -2.87 0.33 -0.01", "O 3.74 1.29 -1.15", "O 1.15 3.74 -1.29", "O 1.29 1.15 -3.74", "O -1.29 -1.16 3.74", "O -1.16 -3.74 1.29", "O -3.74 -1.29 1.16"], "highest_saddle": ["Ta 0.00 0.00 0.00", "O 1.14 -0.23 1.65", "O -1.60 0.25 -1.26", "O 0.90 -1.88 -0.54", "O -1.58 0.64 1.50", "O 0.67 2.41 -0.72", "Y -0.50 -1.45 -2.44", "Y -0.96 2.65 0.85", "Y -2.81 -1.11 0.32", "Y 2.83 -1.13 0.45", "Y -0.43 -0.79 3.16", "O -1.54 -2.30 1.92", "O -1.96 -2.68 -1.02", "O 0.56 0.16 -3.53", "O 3.42 0.55 -0.95", "Y 2.12 1.47 -2.53", "Y -0.47 -3.68 0.42", "O 0.75 3.06 2.12", "Y 2.27 1.54 2.75", "O -2.08 3.29 -0.86", "Y -3.20 1.62 -1.99", "O 3.93 0.19 1.92", "O -4.40 0.10 -0.67"]}, "notes_on_the_results": {"doubts": ["If the spin changes on the way, to 1 unpaired electrons, the barrier in r²SCAN could be as low as 2.12 eV. The crossing between the spins wasn't calculated.", "If the spin changes on the way, to 1 unpaired electrons, the barrier in HSE06 could be as low as 2.26 eV. The crossing between the spins wasn't calculated."]}, "warnings_in_any_run_including_those_set_aside": {"cutoff_below_recommended": "The cutoff of 420 eV is below the recommended 500 eV.", "changed_orbitals": "An atom's p, d or f electrons moved to other orbitals or atoms between two SCF runs.", "changed_spin": "The magnetic moment of an atom or the cell changed by 0.5 Bohr magnetons between two SCF runs.", "neb_electronic_states": "The barrier may be based on energies from two different electronic states.", "neb_end_point": "The last end point is at least 1.468 eV higher than another geometry on the same side of the energy maximum, so the barrier from this end point is underestimated.", "band_order_not_read": "Two electronic states cross at the path's highest point.", "lost_moment": "An atom or the cell lost its initial magnetic moment."}, "run_times": ["a first look at one charge, with several r²SCAN relaxations side by side, in our DFT code (81 atoms): 545 s on 16 vCPUs (AMD EPYC).", "a stretch of the search, which is many r²SCAN relaxations and elastic bands, in our DFT code, 9 runs (81 atoms): 4,721 to 6,769 s each on 16 vCPUs (AMD EPYC).", "r²SCAN single point, in our DFT code, 6 runs (81 atoms): 17 to 29 s each on 16 vCPUs (AMD EPYC).", "a stretch of the search, which is many r²SCAN relaxations and elastic bands, in our DFT code, 3 runs (321 atoms): 1,191 to 7,018 s each on 32 vCPUs (AMD EPYC).", "r²SCAN single point, at the higher cutoff and on the finer mesh, in our DFT code, 6 runs (321 atoms): 379 to 614 s each on 16 vCPUs (AMD EPYC).", "relaxations in r²SCAN and then in HSE06, in our DFT code, 3 runs (81 atoms): 152 to 309 s each on 16 vCPUs (AMD EPYC).", "elastic bands in r²SCAN and then in HSE06, with their ends' relaxations, in our DFT code, 3 runs (81 atoms): 1,870 to 2,034 s each on 16 vCPUs (AMD EPYC).", "HSE06 single point, in our DFT code, 2 runs (81 atoms): 125 to 145 s each on 16 vCPUs (AMD EPYC)."]}